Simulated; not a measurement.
{"formula": "Hg2P2Se6", "space_group": "C2/c", "property": "point defect", "of": {"defect": "Cl on Se's site", "site": ["Se", "8f", 0.2142, 0.1096, 0.1583]}, "method": {"name": "HSE06 supercell at one k-point, with the atoms held where r²SCAN+rVV10 left them after a search in PBEsol, and corrected for its size", "program": "VASP 6.6.1, with our DFT code for the band gap and the permittivities, and pydefect 0.10.1 for the correction"}, "notes": ["Only the nearest neighbours are listed, so longer bonds may be left out.", "The remaining notes are on the crystal's structure and ground state.", "The gap in r²SCAN+rVV10 is typically 20 to 30% too narrow, by our tests."], "structure": {"cell": {"a": 6.572, "b": 11.445, "c": 13.691, "beta": 98.28}, "sites": [["Hg", "8f", 0.1765, 0.0918, 0.4393], ["P", "8f", 0.206, 0.2339, 0.9168], ["Se", "8f", 0.1188, 0.4186, 0.1227], ["Se", "8f", 0.1279, 0.1996, 0.6124], ["Se", "8f", 0.2142, 0.1096, 0.1583]], "relaxed_in": "r²SCAN+rVV10", "starting_structure": "a measured one from the Crystallography Open Database"}, "values": {"host_band_gap_eV": 1.9, "stable_charges": [1, -1], "transition_levels": [{"charges": "+1/-1", "above_valence_band_eV": 1.3, "below_conduction_band_eV": 0.6}]}, "ground_state": {"method": "r²SCAN+rVV10", "program": "our DFT code", "energy_above_hull_meV_per_atom": 0, "magnetic_order": "none"}, "notes_on_the_results": {"notes": ["Charges from +1 to −1 were calculated, in a supercell of 60 atoms whose images lie 11.4 Å apart. There, at one mean-value k-point, away from Γ, VASP relaxed twelve defect structures with PBEsol, and then, with r²SCAN+rVV10, the best at each charge that the defect held. A relaxation stops, often at its first step in the second functional, once it is predicted to gain under 4 meV more in the first or 8 meV in the second, and that gain is counted. One that runs out of steps may have up to 50 meV left. The size correction (after Kumagai and Oba) uses a static permittivity taken as 7.7 to 17.9 by axis. In our DFT code's perturbation theory with r²SCAN a polar vibration is too near zero in frequency to fix the permittivity, and that vibration is taken as real and very soft. Of three sites it is on the one that is lowest at a charge of +1, by 0.10 and 0.18 eV in PBEsol. Its other charges were started only there, and on another site its levels may differ.", "VASP then ran HSE06 on four of the defect's structures and on the perfect cell, with the atoms held. Those are the states that were stable in r²SCAN or might become so, and the hybrid hasn't tested any other charge. The valence-band top is the perfect cell's highest level, moved by r²SCAN's step from its k-point to the true top, and the gap of 1.9 eV is HSE06's by our DFT code. These values leave out spin–orbit coupling, which narrows the ground state's gap by 0.04 eV.", "As the Fermi level rises through the gap, the defect's charge goes from +1 to −1. (+1/−1) lies 1.30 eV above the valence-band top and 0.60 eV below the conduction-band bottom. It takes more than one electron at once (negative U), and there the charge 0 lies 0.45 eV higher.", "Counting from the valence-band top, the study from r²SCAN+rVV10's energies, in the same gap, has (+1/−1) at 1.14 eV.", "At a charge of +1, it has 1 P at 2.04 Å, where Se had 1 P at 2.17 Å, and lies 0.3 Å off the site, and one Hg atom has moved 0.7 Å away from the defect's site. At a charge of −1, it has 2 Hg at 2.61 to 3.07 Å and 1 P at 3.04 Å, where Se had 1 P at 2.17 Å and 1 Hg at 2.73 Å, and lies 1.0 Å off the site."], "on_the_method": {"known_error": "Twenty donors' levels were 0.13 eV from measured ones on average, but the eight deeper than 0.1 eV were 0.3 off and the worst 1.2."}}, "run_times": {"this_property": ["Our DFT code, r²SCAN single point (20 atoms, 24 k-points): 17 s on 4 vCPUs (AMD EPYC).", "Our DFT code, r²SCAN single point (20 atoms, 105 k-points): 13 s on 16 vCPUs (AMD EPYC).", "Our DFT code, r²SCAN single point with band energies, 3 runs (20 atoms): from 7 s (45 k-points, bands at 4 k-points) to 27 s (24 k-points, bands at 67 k-points) on 16 vCPUs, summing to 53 s.", "Our DFT code, r²SCAN single point with band energies, 2 runs (20 atoms, 24 k-points): 19 s (bands at 5 k-points) and 24 s (bands at 8 k-points) on 4 vCPUs (AMD EPYC).", "Our DFT code, HSE06 single point with band energies (20 atoms, 30 k-points, bands at 4 k-points): 3.0 min on 32 vCPUs (Intel Xeon).", "Our DFT code, r²SCAN DFPT Γ-point phonons, permittivity and Born charges with their ground state (20 atoms, 50 k-points, further k-points of its own for the field's response): 1.8 min on 16 vCPUs (AMD EPYC).", "pydefect, finite-size charge corrections, 32 runs: 2 to 5 s each on 4 vCPUs, summing to 91 s.", "Its runs, timed or not, include those on the perfect crystal, and the semilocal search for the defect's structures."]}}